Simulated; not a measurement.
{"formula": "Pt2CuIn", "space_group": "P4/mmm", "property": "phonon-limited electrical resistivity", "method": {"name": "Harmonic phonons and their coupling to the electrons by linear response in PBEsol, with spin–orbit coupling, and then the Boltzmann equation, whose result our own script scales to the converged plasma energy", "program": "dft", "known_error": "In our tests on 16 heavy metals it gave 0.6 to 1.3 times the measured resistivities, and typically 0.85 times."}, "notes": ["The mesh of phonons stands for a supercell 11 Å wide. The electrons' smearing of 0.4 eV, with which the phonons were calculated, can hide a weak charge-density wave. For the sums over the Fermi surface, the phonons and their coupling were interpolated onto a much denser mesh.", "The resistivity that is given without an axis is the inverse of the conductivity's mean over directions, the mean free path is a mean too, and the plasma energy a root mean square.", "In our tests on 19 superconductors, which were without spin–orbit coupling, λ in PBEsol missed the value inferred from experiment by a factor of 1.4 on average.", "It's in PBEsol since we don't run r²SCAN's linear response with spin–orbit coupling.", "The remaining notes are on the crystal's structure and ground state.", "A real form can lie above another if it is made at high pressure or temperature. DFT can also misrank two forms, as r²SCAN puts rutile above anatase, and hcp Co above bcc."], "caution": "Some of these results are doubtful; see the notes after them.", "structure": {"cell": {"a": 4.042, "c": 3.774}, "sites": [["Pt", "2e", 0, 0.5, 0.5], ["Cu", "1a", 0, 0, 0], ["In", "1c", 0.5, 0.5, 0]], "relaxed_in": "r²SCAN", "starting_structure": "a calculated one from the Materials Project"}, "values": {"resistivity_300K_microohm_cm": 8.4, "resistivity_by_axis_300K_microohm_cm": {"a": 10, "c": 6.1}, "resistivity_rise_300K_percent_per_K": 0.35, "resistivity_77K_microohm_cm": 1.7, "resistivity_of_8nm_wire_along_best_of_three_axes_300K_microohm_cm": 18, "current_weighted_mean_free_path_300K_nm": 20, "drude_lifetime_300K_fs": 26, "electronic_thermal_conductivity_by_wiedemann_franz_300K_W_per_m_K": 87, "plasma_energy_eV": 4.7, "plasma_energy_by_axis_eV": {"a": 4.2, "c": 5.7}, "root_mean_square_fermi_speed_1e6_m_per_s": 0.69, "states_of_both_spins_at_fermi_level_per_eV_per_atom": 0.27, "electron_phonon_coupling_lambda": 0.15, "transport_electron_phonon_coupling": 0.16, "phonon_energy_below_which_half_of_the_transport_coupling_lies_meV": 12, "phonon_energy_below_which_half_of_the_resistivity_at_77K_lies_meV": 11}, "ground_state": {"method": "r²SCAN", "program": "dft", "energy_above_hull_meV_per_atom": 9, "magnetic_order": "none"}, "notes_on_the_results": {"notes": ["The values aren't for the structure given, but for the one to which it relaxes again in PBEsol without spin–orbit coupling, where its volume is 1.6% smaller.", "In μΩ cm, the resistivity is 1207 times the transport coupling, λ_tr, over the square of the plasma energy in eV, times 0.98 for how fully 300 K excites the phonons, and times 0.97 for the rest: the current favours the states that scatter least, and the bands change within kT of the Fermi level. The rise with temperature and the value at 77 K are by Ziman's formula, which at 77 K lay 10 to 80% above the full Boltzmann equation in our tests.", "The wire is a square one along c, the best of three directions at right angles, whose walls scatter every electron diffusely. Wires in other directions may differ: in our two tests on cubic metals, they gave up to 7% more in NiAl, and about twice as much in ReO₃.", "The mean free path isn't scaled to the converged plasma energy, and its convergence with the mesh for the Fermi surface wasn't checked. With an eighth of the points on the mesh for the Fermi surface, the resistivity comes out 2% lower, and changes by up to 3% along single directions, and the wire's differs by 1%. The full mesh's density of states is within 3% of the converged one. The phonons' own mesh wasn't refined. The phonons were calculated directly at none of the wavevectors that would double the primitive cell, so an instability there could be missed.", "The remaining notes are on the crystal's structure and ground state.", "The crystal lies 9 meV per atom above another structure of this formula, one from OQMD in space group I4/mmm."]}, "run_times": {"this_property": ["PBEsol single point (4 atoms, 128 k-points): 4 s on 4 vCPUs (AMD EPYC).", "PBEsol relaxation, 2 runs (4 atoms): 10 s (588 k-points, 7 steps) and 21 s (3,528 k-points, 5 steps) on 4 vCPUs (AMD EPYC).", "PBEsol+SOC DFPT electron–phonon coupling with its ground state, Boltzmann resistivity and Eliashberg equations (4 atoms, 9×9×9 k-mesh, 3×3×3 q-mesh, 22×22×22 fine k- and q-mesh): 10 min on 60 vCPUs (Intel Xeon).", "Together these used 11 vCPU-hours."]}}